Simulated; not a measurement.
{"formula": "Hf2TaCo2", "space_group": "Immm", "property": "relaxed structure and formation energy", "method": {"name": "r²SCAN", "program": "our DFT code", "known_error": "On alloys and other crystals with few anions or none in our tests, it missed measured formation enthalpies by 0.05 eV per atom and volumes by 1.5% on average. Its competing phases and elements may have used any of our builds. Put on one zero, their energies agreed within 0.13 meV per atom in nine of ten, but about one magnetic run in fifty ended in another state."}, "notes": ["A learned potential took the relaxation's first steps, and DFT finished it. No distortion of lower symmetry was looked for, except any that an order of spins or orbitals brings, so the crystal may be unstable against one.", "The values with spin–orbit coupling rest on a further run, with no atom moved. All the others leave it out. In our tests on six compounds, our DFT code and VASP differed by 0.01 eV per atom on average in the coupling's effect on the formation energy.", "The hull is built from a list of measured and predicted phases of these elements, in the same method. Most of those were relaxed by a learned potential and then loosely by DFT, which in a few left the potential's cell as it was.", "In our tests the cohesive energies of 22 transition metals missed by 0.4 eV per atom on average, and a compound carries its elements' errors in proportion.", "The states at the Fermi level are averaged over about 0.1 eV.", "The formation energy is relative to hcp Hf, bcc Ta and ferromagnetic fcc Co (lower in r²SCAN than its usual form).", "Our list of phases has no other structure of this formula, so none was compared.", "r²SCAN puts the magnetic metals Cr, Fe and Co too low in energy beside many of their compounds, so one that has been made can seem unstable, most of all where that element is among its competing phases. In our tests, the formation energies of CoSb, Co₂P, Zr₂Co, HfCo₂, FeGe, FeSi and Cr₃Si lay about 0.1 to 0.2 eV per atom above measured ones, but those of Pt's alloys with Cr or Fe (CrPt₃, FePt, FePt₃ and Fe₃Pt) lay about as far below."], "structure": {"cell": {"a": 3.847, "b": 5.275, "c": 8.105}, "sites": [["Hf", "4i", 0, 0, 0.2982], ["Ta", "2b", 0, 0.5, 0.5], ["Co", "4g", 0, 0.272, 0]], "relaxed_in": "r²SCAN", "before_relaxation": {"source": "a calculated one from the Alexandria database", "space_group": "Immm", "cell": {"a": 3.872, "b": 5.296, "c": 8.158}, "sites": [["Hf", "4i", 0, 0, 0.2983], ["Ta", "2b", 0, 0.5, 0.5], ["Co", "4g", 0, 0.2732, 0]]}}, "values": {"formation_energy_eV_per_atom": -0.18, "energy_above_hull_meV_per_atom": 152, "cohesive_energy_eV_per_atom": 6.21, "band_gap_eV": 0.0, "states_at_fermi_level_per_eV_per_atom": 0.87, "unenhanced_sommerfeld_coefficient_mJ_per_K2_per_mol_of_atoms": 2.06, "density_g_per_cm3": 13.24, "volume_Å3_per_atom": 16.45, "magnetic_order": "none", "formation_energy_with_spin_orbit_eV_per_atom": -0.192, "band_gap_with_spin_orbit_eV": 0.0, "states_at_fermi_level_with_spin_orbit_per_eV_per_atom": 0.82, "dimensions_of_bonding": 3, "is_polar": false, "nearest_neighbours_Å": {"Ta–Co": 2.4, "Hf–Co": 2.8}, "neighbours": {"Hf": "6 Co (4 at 2.80 and 2 at 2.81 Å), 4 Ta (2 at 3.09 and 2 at 3.10 Å) and 5 Hf (1 at 3.27 and 4 at 3.36 Å)", "Ta": "4 Co at 2.40 Å and 8 Hf (4 at 3.09 and 4 at 3.10 Å) [icosahedron]", "Co": "2 Ta at 2.40 Å, 2 Co at 2.41 and 2.87 Å and 6 Hf (4 at 2.80 and 2 at 2.81 Å)"}, "shortest_distances_of_other_pairs_Å": {"Ta–Ta": 3.85}, "lowest_mixture_of_other_formulas": [{"formula": "HfCo", "space_group": "Pm-3m", "share_of_atoms": 0.8, "formation_energy_eV_per_atom": -0.412, "structure_is_from": "the Materials Project"}, {"formula": "Ta", "space_group": "P-42_1m", "share_of_atoms": 0.2, "formation_energy_eV_per_atom": -0.01, "lies_below_the_elements_reference": true, "structure_is_from": "the Materials Project"}], "energy_above_that_mixture_meV_per_atom": 152}, "notes_on_the_results": {"notes": ["No lower state came from starting with parallel or opposed spins."]}, "run_times": {"relaxation_and_ground_state": ["The learned potential PET-OMat, first guess at the structure, which DFT may not use (5 atoms): 10 s on 4 vCPUs (AMD EPYC).", "Our DFT code, r²SCAN single point, 9 runs: from 9 s (5 atoms, 576 k-points, light settings) to 44 s (10 atoms, 288 k-points, spin-polarised, light settings) on 4 vCPUs (AMD EPYC), summing to 3.1 min.", "Our DFT code, r²SCAN single point, 2 runs (10 atoms, 288 k-points, spin-polarised, light settings): 16 to 20 s each on 16 vCPUs (AMD EPYC).", "Our DFT code, r²SCAN relaxation (5 atoms, 576 k-points, 5 steps): 19 s on 4 vCPUs (AMD EPYC).", "Our DFT code, r²SCAN single point with band energies (5 atoms, 576 k-points, bands at 408 k-points): 22 s on 4 vCPUs (AMD EPYC).", "Our DFT code, r²SCAN single point with density of states (5 atoms, 288 k-points, 2,304-point k-mesh for the density of states): 20 s on 4 vCPUs (AMD EPYC).", "Our DFT code, r²SCAN+SOC single point with density of states (5 atoms, 288 k-points, 2,304-point k-mesh for the density of states): 13 s on 16 vCPUs (AMD EPYC).", "Together these used 30 vCPU-minutes."]}}